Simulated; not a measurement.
{"formula": "RbAlO2", "space_group": "Fd-3m", "property": "lattice thermal conductivity", "of": {"temperature_K": 300}, "method": {"name": "harmonic phonons by finite displacements in r²SCAN", "program": "Our DFT code for the forces and phonopy 4.13 for the interpolation, with our own scripts for the force constants and sums", "known_error": "In our tests of r²SCAN, 11 of 136 crystals with a measured structure had an imaginary mode, and in 7 crystals whose lowest mode was at 20i to 73i cm⁻¹, VASP's lay within 9 cm⁻¹ of it."}, "notes": ["The remaining notes are on the crystal's structure and ground state.", "A real form can lie above another if it is made at high pressure or temperature. DFT can also misrank two forms, as r²SCAN puts rutile above anatase, and hcp Co above bcc.", "The gap in r²SCAN is typically 20 to 30% too narrow, by our tests."], "caution": "Some of these results are doubtful; see the notes after them.", "values": {"conductivity_W_per_m_K": null}, "structure": {"origin_choice": 2, "cell": {"a": 8.024}, "sites": [["Rb", "8a", 0.125, 0.125, 0.125], ["Al", "8b", 0.375, 0.375, 0.375], ["O", "16d", 0.5, 0.5, 0.5]], "relaxed_in": "r²SCAN", "starting_structure": "a calculated one from the Materials Project"}, "ground_state": {"method": "r²SCAN", "program": "our DFT code", "energy_above_hull_meV_per_atom": 22, "magnetic_order": "none"}, "notes_on_the_results": {"notes": ["No conductivity was calculated, since the Boltzmann equation needs every phonon to be real.", "There are imaginary modes at 7 of the 8 wavevectors that were calculated. The lowest calculated mode is 132i cm⁻¹ at Γ. It has 100% of its kinetic energy on O. O moves furthest. So the crystal would distort at 0 K, unless zero-point motion prevents it. Heat can make such a structure stable, which harmonic phonons can't show.", "The remaining notes are on the crystal's structure and ground state.", "The crystal lies 22 meV per atom above another structure of this formula, one from OQMD in space group Pbca."]}, "run_times": {"this_property": ["Our DFT code, r²SCAN single point, 31 runs: from 4 s (8 atoms, 4×4×4 k-mesh) to 29 s (32 atoms, 16 k-points) on 4 vCPUs (AMD EPYC), summing to 9.0 min.", "Our DFT code, r²SCAN DFPT permittivity and Born charges with their ground state (8 atoms, 4×4×4 k-mesh, further k-points of its own for the field's response): 9 s on 4 vCPUs (Intel Xeon 6975P-C).", "phonopy, phonon spectrum and thermal properties from given force constants (8 atoms): 3 s on 4 vCPUs (Intel Xeon).", "phonopy, phonon density of states from given force constants (8 atoms): 5 s on 4 vCPUs (Intel Xeon).", "Together these used 37 vCPU-minutes."]}}